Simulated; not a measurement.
{"material": "amorphous SiO₂/largely crystalline HfO₂ with an oxide layer of 50% Ga and 50% Tc", "family": "dipole layers between amorphous silica and largely crystalline hafnia", "design": {"dopant": "Ga", "codopant": "Tc", "share": 50}, "added_cations_1e14_per_cm2": {"Ga": 3.63, "Tc": 3.63}, "method": "Learned potentials made this structure. NEP89 quenched the two films, and PET-MAD relaxed them, and then, with every mass set to 25 u, melted the middle of the stack at 5000 K, held it at 3200 K for 4.5 ps, cooled it to 1400 K in 9 ps and then to 100 K, and relaxed it. r²SCAN at 500 eV (PAW, Γ point, dipole correction) then relaxed it for up to 12 steps, towards 0.12 eV/Å. Atoms tagged 0 stayed where the potentials put them, and those tagged 2 moved as one body. The undoped stacks' and crystalline oxides' values were calculated beforehand in the DFT code, with the same PAW files. A threshold shift is the vacuum step of a blank, which is the same stack with a layer of HfO₂, less this stack's. In trials with Tc alone, no chain of bonds joined the silica to the hafnia in 8 of 11 cells. The shift of such a cell is that of two separate faces with the oxide between them, and not of a bonded gate stack.", "check_against_measurements": "This method missed its check: for six elements, differences between mean shifts were 0.32 V off, where 0.25 was allowed and predicting no change gives 0.44. That supports a large change's direction, and not its size. The other quantities are unchecked. No measured shift was compared for Ga. No measured shift was compared for Tc.", "limits": "There is no silicon channel, gate metal or fixed charge, and the layer was put at the interface by hand. The potentials have no explicit long-range electrostatics. PET-MAD's energies favour large dipoles more than r²SCAN's do, so it probably exaggerates differences between layers. The slab's free faces can set its gap. The melt's height is fixed by an assumed volume for each oxide, which the added thickness mostly repeats.", "note": "This is one small glass. Its step scatters from glass to glass by 0.6 to 1.2 V, depending on the layer, so only the mean of many is a prediction. A state's shares are as the DFT code divides it among the atoms, and another division would give other shares.", "zero_of_the_shifts": "The blank only adds HfO₂ to HfO₂, which should shift nothing, yet its vacuum step lies 0.26 ± 0.05 V from that of the stack with no layer, for an unknown cause. So the zero of these shifts is unsure by about that much, and those from the blank were mostly more negative than the measured ones. This layer's mean shift is negative from the blank and positive from the stack with no layer, so the calculation doesn't show which way it moves a threshold.", "threshold_shift_of_all_cells_V": {"mean": -0.066, "standard_error": 0.079, "cells": 108, "mean_from_the_stack_with_no_layer": 0.228}, "left_out_of_the_mean_because": "the gap was under 0.2 eV", "r2SCAN": {"vacuum_step_hafnia_less_silica_eV": -2.655, "slab_gap_eV": 0.016, "highest_filled_state_shares": {"Si": 0.04, "O": 0.96, "Hf": 0.0, "Tc": 0.0, "Ga": 0.0}, "lowest_empty_state_shares": {"Si": 0.0, "O": 0.44, "Hf": 0.04, "Tc": 0.52, "Ga": 0.0}, "threshold_shift_V": 1.054, "largest_force_left_eV_per_angstrom": 0.096, "dopants": {"Ga": {"effective_coordination_number": 3.72, "oxygen_bond_angstrom": 1.836, "share_of_its_oxygens_on_Si": 0.43, "share_of_its_oxygens_on_Hf": 0.5}, "Tc": {"effective_coordination_number": 4.05, "oxygen_bond_angstrom": 1.75, "share_of_its_oxygens_on_Si": 0.0, "share_of_its_oxygens_on_Hf": 0.56}}, "Si_O_Si_bridges": 44, "oxygens_on_one_Si": 8, "O_O_bonds": 0}, "structure_from_the_learned_potentials": {"cell_angstrom": [10.5, 10.5, 30.0], "elements": "Si Si Si Si O Si O O O O O O O O Si O Si O O O O Si Si O Si O Si Si O Si O Si O O Si O O Si Si O Si O O O Si O Si O O O O O O O O Si O O O Si O O O O O O Si O O O Si O O O O Hf Hf Hf O O Hf O Hf O Hf O O Hf O O Hf Hf O O Hf Hf O O Hf Hf O O O O Hf O O Hf O Hf O O Hf O O O O O O O Hf O O O O Hf Hf O O O O O Hf Hf O O O O O O O O Hf Hf O O O O Tc O O Ga Tc O O O O Ga O O O O O Tc O O O O Tc O Ga Ga", "tags": "1011010101001010100110011001000000101001000111001101111100101101010111101222222221111221111221211111112211122121212122121112112122111222121222221111111111111111111111111111", "positions_angstrom": [[5.572, 10.061, 11.369], [0.029, 0.477, 6.001], [3.964, 1.922, 11.319], [1.418, 1.151, 9.673], [0.359, 4.674, 5.362], [9.44, 2.658, 10.691], [9.82, 3.483, 7.384], [8.967, 1.352, 11.468], [0.684, 6.24, 7.571], [7.132, 10.119, 11.753], [0.181, 1.954, 5.349], [3.672, 9.9, 7.653], [10.274, 7.727, 9.681], [10.15, 7.222, 5.373], [4.472, 3.945, 9.299], [7.643, 7.976, 5.451], [10.278, 6.29, 8.927], [6.54, 6.491, 7.249], [8.519, 3.264, 5.081], [5.207, 10.26, 9.82], [3.872, 7.903, 14.052], [5.299, 6.483, 8.261], [2.772, 0.63, 7.052], [3.629, 3.155, 12.336], [8.627, 10.293, 11.196], [7.267, 3.893, 7.303], [9.726, 9.904, 8.522], [2.921, 4.516, 11.778], [4.418, 3.445, 7.752], [9.18, 8.419, 5.877], [9.658, 9.838, 5.202], [4.358, 3.107, 6.182], [4.987, 6.878, 5.17], [2.139, 1.494, 8.28], [0.043, 5.081, 11.646], [1.559, 10.446, 6.209], [5.148, 8.638, 12.008], [0.732, 6.16, 5.941], [6.57, 6.749, 5.66], [6.29, 9.813, 7.365], [3.713, 6.039, 5.833], [9.44, 8.628, 7.496], [3.912, 6.239, 7.437], [4.877, 2.609, 10.14], [5.108, 9.489, 8.377], [3.431, 5.886, 12.488], [8.556, 4.02, 8.258], [9.779, 0.637, 7.446], [4.841, 0.818, 12.113], [10.082, 6.45, 12.367], [2.232, 6.563, 5.44], [0.392, 2.34, 10.057], [5.461, 5.252, 9.317], [9.624, 9.354, 12.032], [8.382, 3.082, 9.547], [2.692, 7.177, 13.184], [7.074, 5.351, 5.01], [8.817, 5.601, 8.581], [9.459, 3.883, 11.751], [9.993, 3.36, 5.772], [0.4, 5.308, 10.072], [2.601, 1.174, 10.796], [3.708, 4.437, 5.485], [0.608, 10.237, 9.442], [3.584, 1.677, 6.093], [1.386, 4.425, 12.257], [7.146, 3.866, 5.678], [3.156, 4.48, 10.148], [5.115, 7.936, 8.923], [8.538, 10.029, 9.597], [5.384, 8.184, 13.549], [5.812, 2.971, 5.448], [0.529, 5.296, 21.353], [0.66, 6.554, 24.937], [7.664, 6.553, 24.93], [4.163, 10.435, 23.459], [5.913, 2.599, 24.56], [7.663, 10.436, 23.461], [5.913, 4.07, 23.167], [9.415, 6.598, 22.974], [9.412, 2.599, 24.566], [4.154, 0.319, 21.359], [8.926, 5.028, 17.124], [7.645, 5.387, 21.4], [3.849, 8.919, 18.72], [5.914, 6.597, 22.974], [9.414, 4.07, 23.176], [7.236, 4.144, 19.874], [2.049, 4.968, 19.306], [2.281, 2.878, 17.042], [9.205, 6.895, 20.84], [7.664, 5.184, 23.457], [7.659, 3.747, 24.987], [2.178, 7.574, 18.643], [0.663, 5.186, 23.462], [8.718, 1.981, 17.797], [4.162, 5.529, 21.37], [0.587, 8.837, 16.642], [0.034, 7.328, 15.283], [2.333, 0.976, 20.694], [1.634, 6.803, 14.402], [7.516, 7.903, 20.89], [2.41, 1.35, 22.977], [2.412, 9.323, 23.176], [9.596, 1.094, 20.763], [6.016, 2.246, 15.125], [0.613, 7.598, 20.437], [0.661, 10.437, 23.463], [5.915, 1.347, 22.977], [5.772, 6.904, 20.943], [2.409, 6.601, 22.979], [7.403, 3.642, 13.331], [4.163, 5.185, 23.458], [9.214, 5.753, 15.176], [4.165, 6.552, 24.933], [10.474, 6.534, 17.225], [9.412, 9.321, 23.171], [4.164, 3.744, 24.985], [5.908, 2.88, 20.468], [5.914, 9.319, 23.17], [5.981, 0.969, 20.764], [9.77, 0.701, 18.824], [7.088, 1.113, 18.793], [0.662, 1.304, 24.938], [3.32, 2.549, 19.615], [0.323, 4.096, 19.703], [2.413, 2.598, 24.563], [10.16, 3.524, 17.782], [7.661, 8.995, 24.987], [0.66, 8.996, 24.988], [0.825, 2.4, 20.592], [8.85, 2.887, 20.066], [2.377, 6.396, 20.661], [2.412, 7.849, 24.564], [4.164, 8.994, 24.987], [0.663, 3.747, 24.99], [4.574, 7.595, 17.477], [7.663, 1.304, 24.936], [0.678, 10.47, 21.352], [4.162, 1.302, 24.932], [2.413, 4.071, 23.174], [9.412, 1.35, 22.98], [5.913, 7.847, 24.56], [9.412, 7.848, 24.56], [7.804, 0.421, 16.481], [1.899, 8.078, 12.115], [8.211, 0.947, 13.926], [6.158, 5.839, 19.274], [7.546, 2.484, 14.508], [5.062, 10.081, 16.923], [7.251, 8.619, 17.741], [7.619, 6.718, 14.854], [0.476, 8.071, 18.3], [7.77, 0.288, 21.329], [8.66, 3.052, 15.787], [8.719, 8.325, 14.936], [4.798, 2.048, 17.424], [0.189, 7.992, 11.458], [7.511, 3.732, 17.914], [4.352, 4.693, 17.562], [4.035, 7.866, 20.424], [6.32, 6.848, 13.678], [9.147, 5.503, 19.256], [6.548, 10.134, 17.734], [9.443, 8.384, 18.96], [6.076, 9.346, 14.464], [5.552, 9.878, 19.396], [2.465, 10.319, 19.096], [3.645, 3.128, 17.977], [7.097, 6.02, 16.536], [5.563, 6.137, 17.537], [7.745, 9.867, 14.796]]}, "structure_after_r2SCAN": {"cell_angstrom": [10.5, 10.5, 30.0], "elements": "Si Si Si Si O Si O O O O O O O O Si O Si O O O O Si Si O Si O Si Si O Si O Si O O Si O O Si Si O Si O O O Si O Si O O O O O O O O Si O O O Si O O O O O O Si O O O Si O O O O Hf Hf Hf O O Hf O Hf O Hf O O Hf O O Hf Hf O O Hf Hf O O Hf Hf O O O O Hf O O Hf O Hf O O Hf O O O O O O O Hf O O O O Hf Hf O O O O O Hf Hf O O O O O O O O Hf Hf O O O O Tc O O Ga Tc O O O O Ga O O O O O Tc O O O O Tc O Ga Ga", "tags": "1011010101001010100110011001000000101001000111001101111100101101010111101222222221111221111221211111112211122121212122121112112122111222121222221111111111111111111111111111", "positions_angstrom": [[5.45, 9.961, 11.319], [0.029, 0.477, 6.001], [3.992, 1.889, 11.283], [1.423, 1.11, 9.67], [0.359, 4.674, 5.362], [9.358, 2.552, 10.69], [9.82, 3.483, 7.384], [8.754, 1.252, 11.396], [0.684, 6.24, 7.571], [7.02, 9.775, 11.687], [0.181, 1.954, 5.349], [3.672, 9.9, 7.653], [10.254, 7.667, 9.724], [10.15, 7.222, 5.373], [4.467, 3.934, 9.284], [7.643, 7.976, 5.451], [10.277, 6.257, 8.925], [6.54, 6.491, 7.249], [8.519, 3.264, 5.081], [5.158, 10.268, 9.786], [3.665, 7.714, 14.077], [5.299, 6.483, 8.261], [2.772, 0.63, 7.052], [3.615, 3.095, 12.319], [8.503, 10.172, 11.16], [7.267, 3.893, 7.303], [9.726, 9.904, 8.522], [2.868, 4.416, 11.728], [4.418, 3.445, 7.752], [9.18, 8.419, 5.877], [9.658, 9.838, 5.202], [4.358, 3.107, 6.182], [4.987, 6.878, 5.17], [2.139, 1.494, 8.28], [-0.018, 4.935, 11.671], [1.559, 10.446, 6.209], [4.794, 8.624, 11.935], [0.732, 6.16, 5.941], [6.57, 6.749, 5.66], [6.278, 9.8, 7.348], [3.713, 6.039, 5.833], [9.44, 8.628, 7.496], [3.912, 6.239, 7.437], [4.903, 2.609, 10.133], [5.095, 9.475, 8.354], [3.33, 5.816, 12.395], [8.556, 4.02, 8.258], [9.779, 0.637, 7.446], [4.919, 0.811, 12.081], [10.005, 6.288, 12.511], [2.232, 6.563, 5.44], [0.338, 2.224, 10.13], [5.43, 5.256, 9.334], [9.484, 9.259, 12.058], [8.367, 3.079, 9.541], [2.506, 6.938, 13.258], [7.074, 5.351, 5.01], [8.817, 5.601, 8.581], [9.402, 3.746, 11.797], [9.993, 3.36, 5.772], [0.326, 5.271, 10.128], [2.63, 1.128, 10.776], [3.708, 4.437, 5.485], [0.603, 10.195, 9.45], [3.584, 1.677, 6.093], [1.339, 4.29, 12.238], [7.146, 3.866, 5.678], [3.101, 4.39, 10.107], [5.127, 7.938, 8.926], [8.508, 9.941, 9.568], [5.094, 7.985, 13.394], [5.812, 2.971, 5.448], [-0.042, 4.664, 20.891], [0.073, 5.848, 24.482], [7.076, 5.847, 24.475], [3.576, 9.728, 23.005], [5.325, 1.893, 24.105], [7.076, 9.73, 23.006], [5.325, 3.364, 22.713], [8.828, 5.892, 22.52], [8.825, 1.892, 24.112], [3.562, -0.387, 20.882], [8.396, 4.413, 16.702], [7.078, 4.714, 20.943], [3.281, 8.248, 18.288], [5.327, 5.891, 22.52], [8.826, 3.364, 22.721], [6.622, 3.473, 19.435], [1.5, 4.209, 18.886], [1.647, 2.404, 16.526], [8.636, 6.223, 20.388], [7.076, 4.478, 23.002], [7.072, 3.04, 24.533], [1.697, 6.792, 18.23], [0.076, 4.48, 23.008], [8.159, 1.39, 17.441], [3.596, 4.838, 20.9], [0.185, 8.179, 16.325], [-0.315, 6.667, 14.768], [1.739, 0.279, 20.234], [1.532, 6.29, 14.404], [6.968, 7.244, 20.464], [1.822, 0.644, 22.523], [1.824, 8.616, 22.721], [9.002, 0.408, 20.342], [5.561, 1.83, 14.685], [0.069, 6.944, 19.937], [0.074, 9.73, 23.008], [5.327, 0.641, 22.522], [5.23, 6.254, 20.51], [1.822, 5.895, 22.524], [6.968, 3.194, 12.848], [3.576, 4.479, 23.004], [8.745, 5.213, 14.768], [3.577, 5.845, 24.478], [10.071, 5.824, 16.777], [8.824, 8.615, 22.716], [3.576, 3.038, 24.531], [5.302, 2.202, 20.021], [5.326, 8.613, 22.716], [5.384, 0.285, 20.294], [9.136, 0.018, 18.406], [6.411, 0.518, 18.31], [0.075, 0.598, 24.483], [2.702, 1.8, 19.076], [-0.254, 3.409, 19.293], [1.825, 1.892, 24.108], [9.612, 2.878, 17.373], [7.074, 8.289, 24.533], [0.072, 8.29, 24.534], [0.223, 1.712, 20.182], [8.247, 2.207, 19.597], [1.861, 5.68, 20.209], [1.824, 7.143, 24.109], [3.576, 8.287, 24.532], [0.076, 3.041, 24.535], [4.08, 6.988, 17.045], [7.076, 0.598, 24.482], [0.08, 9.775, 20.898], [3.575, 0.596, 24.477], [1.826, 3.365, 22.719], [8.825, 0.644, 22.526], [5.326, 7.141, 24.105], [8.824, 7.142, 24.106], [7.291, -0.067, 16.113], [1.658, 7.949, 12.34], [7.974, 0.579, 13.683], [5.61, 5.198, 18.84], [7.085, 2.071, 14.067], [4.357, 9.555, 16.524], [6.597, 8.081, 17.166], [7.215, 6.29, 14.555], [-0.029, 7.296, 17.868], [7.167, -0.382, 20.87], [8.128, 2.662, 15.373], [8.436, 7.838, 14.623], [4.147, 1.543, 16.842], [0.069, 7.912, 11.485], [6.937, 3.14, 17.479], [3.746, 4.138, 17.194], [3.507, 7.212, 20.004], [6.026, 6.65, 13.311], [8.603, 4.852, 18.812], [5.936, 9.611, 17.145], [8.874, 7.587, 18.44], [5.861, 9.055, 14.35], [5.038, 9.197, 18.882], [1.83, 9.577, 18.667], [2.998, 2.563, 17.495], [6.604, 5.458, 16.13], [5.034, 5.512, 17.106], [7.603, 9.404, 14.301]]}, "run_times": ["melt and quench of 2 cells with the learned potential PET-MAD, 64 runs (172 atoms): 3,094 to 6,171 s each on 4 vCPUs (AMD EPYC, Intel Xeon).", "r²SCAN relaxation, 128 runs (172 atoms): 133 to 1,219 s each on 16 vCPUs (AMD EPYC, Intel Xeon).", "HSE06 single point, 4 runs (172 atoms): 680 to 1,584 s each on 16 vCPUs (AMD EPYC, Intel Xeon)."]}